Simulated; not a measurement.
{"formula": "Pd3Pb2Te2", "space_group": "Pmmn", "property": "Bader charges", "method": {"name": "r²SCAN, with Bader's analysis of the density", "program": "our DFT code", "known_error": "In our tests on over 100 crystals, our DFT code's and VASP's mean charges of an element differed by 0.01 e in the median, and by about 0.3 e at most, in perchlorates, where our DFT code's match a calculation with all the electrons."}, "notes": ["A Bader charge is not an oxidation state: in a salt it's usually smaller, and in an alloy it also counts how the atoms share the space.", "Our own script averages the atoms' charges, and gives any maximum of the density on a bond between two like atoms of a non-metal or metalloid to those atoms.", "Electrons between the atoms, as in an electride, count as an atom's unless the density has a maximum there.", "The values leave out spin–orbit coupling."], "caution": "The crystal's structure or ground state is in some doubt; see the notes after the results.", "values": {"mean_charges_e": {"Pd": -0.32, "Pb": 0.66, "Te": -0.18}, "mean_basin_volumes_Å3": {"Pd": 19.1, "Pb": 25.8, "Te": 31.2}}, "structure": {"origin_choice": 2, "cell": {"a": 5.99, "b": 8.66, "c": 6.608}, "sites": [["Pd", "2a", 0.25, 0.25, 0.1943], ["Pd", "4c", 0, 0, 0], ["Pb", "2a", 0.25, 0.25, 0.7539], ["Pb", "2b", 0.25, 0.75, 0.8055], ["Te", "4e", 0.25, 0.5385, 0.3213]], "relaxed_in": "r²SCAN", "starting_structure": "a measured one from the Crystallography Open Database"}, "ground_state": {"method": "r²SCAN", "program": "our DFT code", "energy_above_hull_meV_per_atom": 3, "magnetic_order": "none"}, "notes_on_the_results": {"notes": ["The remaining notes are on the crystal's structure and ground state.", "Its volume ends 6% larger than in the measured structure from which it began, which is beyond the usual error.", "Learned potentials relaxed some other structures of this formula and put them higher, and DFT didn't calculate them, so one may still be lower."]}, "run_times": {"this_property": ["Our DFT code, r²SCAN single point with Bader charges (14 atoms, 280 k-points): 22 s on 16 vCPUs (AMD EPYC)."]}}